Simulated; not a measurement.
{"material": "amorphous SiO₂/largely crystalline HfO₂ with an oxide layer of 75% Sn and 25% Ge", "family": "dipole layers between amorphous silica and largely crystalline hafnia", "design": {"dopant": "Sn", "codopant": "Ge", "share": 25}, "added_cations_1e14_per_cm2": {"Ge": 1.81, "Sn": 5.44}, "method": "Learned potentials made this structure. NEP89 quenched the two films, and PET-MAD relaxed them, and then, with every mass set to 25 u, melted the middle of the stack at 5000 K, held it at 3200 K for 4.5 ps, cooled it to 1400 K in 9 ps and then to 100 K, and relaxed it. r²SCAN at 500 eV (PAW, Γ point, dipole correction) then relaxed it for up to 12 steps, towards 0.12 eV/Å. Atoms tagged 0 stayed where the potentials put them, and those tagged 2 moved as one body. The undoped stacks' and crystalline oxides' values were calculated beforehand in the DFT code, with the same PAW files. A threshold shift is the vacuum step of a blank, which is the same stack with a layer of HfO₂, less this stack's.", "check_against_measurements": "This method missed its check: for six elements, differences between mean shifts were 0.32 V off, where 0.25 was allowed and predicting no change gives 0.44. That supports a large change's direction, and not its size. The other quantities are unchecked. No measured shift was compared for Ge. No measured shift was compared for Sn.", "limits": "There is no silicon channel, gate metal or fixed charge, and the layer was put at the interface by hand. The potentials have no explicit long-range electrostatics. PET-MAD's energies favour large dipoles more than r²SCAN's do, so it probably exaggerates differences between layers. The slab's free faces can set its gap. The melt's height is fixed by an assumed volume for each oxide, which the added thickness mostly repeats.", "note": "This is one small glass. Its step scatters from glass to glass by 0.6 to 1.2 V, depending on the layer, so only the mean of many is a prediction. A state's shares are as the DFT code divides it among the atoms, and another division would give other shares.", "zero_of_the_shifts": "The blank only adds HfO₂ to HfO₂, which should shift nothing, yet its vacuum step lies 0.26 ± 0.05 V from that of the stack with no layer, for an unknown cause. So the zero of these shifts is unsure by about that much, and those from the blank were mostly more negative than the measured ones.", "threshold_shift_of_all_cells_V": {"mean": 0.03, "standard_error": 0.074, "cells": 123, "mean_from_the_stack_with_no_layer": 0.295}, "left_out_of_the_mean_because": "the gap was under 0.2 eV", "r2SCAN": {"vacuum_step_hafnia_less_silica_eV": -0.707, "slab_gap_eV": 0.145, "highest_filled_state_shares": {"Si": 0.0, "O": 0.95, "Hf": 0.05, "Sn": 0.0, "Ge": 0.0}, "lowest_empty_state_shares": {"Si": 0.01, "O": 0.56, "Hf": 0.0, "Sn": 0.42, "Ge": 0.0}, "threshold_shift_V": -0.819, "largest_force_left_eV_per_angstrom": 0.916, "dopants": {"Ge": {"effective_coordination_number": 3.92, "oxygen_bond_angstrom": 1.775, "share_of_its_oxygens_on_Si": 0.25, "share_of_its_oxygens_on_Hf": 0.5}, "Sn": {"effective_coordination_number": 4.73, "oxygen_bond_angstrom": 2.017, "share_of_its_oxygens_on_Si": 0.3, "share_of_its_oxygens_on_Hf": 0.52}}, "Si_O_Si_bridges": 42, "oxygens_on_one_Si": 12, "O_O_bonds": 0}, "structure_from_the_learned_potentials": {"cell_angstrom": [10.5, 10.5, 30.0], "elements": "Si Si O O Si O Si O Si Si O O O O O O Si O O Si O O Si O O O O O Si O O O O Si O O Si Si O O Si O Si Si O O Si Si O O O O O O Si O O O O O O O Si O O Si O Si Si O O Si O O O Hf Hf O Hf Hf O Hf Hf O O O O O O Hf O O O O O O O O O Hf Hf O O O Hf Hf O O O Hf O O O O Hf O Hf O O Hf Hf O Hf Hf Hf Hf O O O O O Hf O Hf O O O O O Hf O O O Hf O O O O Sn Sn O O O O O Sn O O Ge Sn O Sn O Ge O O O Sn", "tags": "101011110001111000100001101100000001100111100011101010011100011000010001112212221112122122111221222121121112122221211122121121211122221121211122111111111111111111111111", "positions_angstrom": [[10.0, 5.518, 13.371], [3.743, 7.962, 6.535], [8.998, 6.265, 12.298], [6.683, 7.696, 8.43], [8.152, 7.45, 11.63], [1.236, 7.778, 9.888], [6.943, 0.439, 15.192], [2.724, 5.625, 9.582], [7.82, 4.75, 7.588], [2.595, 2.684, 7.864], [5.491, 1.182, 6.701], [10.355, 3.092, 15.878], [4.486, 3.051, 13.165], [6.421, 0.097, 13.667], [5.886, 10.035, 11.032], [7.615, 5.301, 9.106], [2.109, 6.927, 8.844], [10.08, 1.79, 8.7], [6.809, 6.887, 10.813], [6.416, 6.373, 9.314], [4.412, 10.348, 8.663], [3.906, 3.559, 8.183], [4.159, 0.345, 7.127], [7.635, 9.725, 16.03], [5.617, 0.868, 16.023], [9.396, 4.462, 7.424], [4.638, 3.512, 15.726], [8.409, 0.531, 18.798], [6.806, 7.455, 6.818], [1.114, 6.364, 7.712], [6.284, 1.548, 9.198], [2.072, 2.208, 9.3], [2.573, 7.153, 5.682], [4.028, 4.717, 9.304], [5.128, 5.672, 8.651], [0.275, 1.876, 11.255], [10.4, 8.71, 9.782], [6.64, 1.864, 7.632], [7.368, 5.939, 6.562], [4.412, 5.56, 13.846], [0.902, 2.843, 12.422], [2.527, 8.572, 14.526], [9.127, 2.03, 16.188], [9.496, 8.738, 6.89], [3.752, 9.564, 6.235], [1.523, 3.654, 7.191], [3.932, 2.94, 11.657], [0.687, 1.369, 9.795], [4.549, 4.104, 10.694], [0.493, 5.216, 5.495], [7.457, 8.496, 12.639], [6.892, 3.44, 7.355], [4.274, 1.514, 10.927], [9.544, 8.254, 8.451], [1.056, 6.641, 6.12], [9.292, 8.39, 10.896], [0.564, 10.222, 9.808], [1.021, 1.891, 13.756], [3.296, 7.754, 8.099], [2.926, 1.389, 6.974], [8.011, 1.134, 7.235], [9.68, 7.633, 15.742], [3.986, 4.083, 14.384], [10.473, 7.84, 5.938], [5.292, 7.533, 6.202], [9.605, 1.288, 7.206], [10.063, 10.273, 6.825], [5.209, 0.574, 9.97], [0.107, 3.94, 6.487], [7.954, 8.522, 6.348], [10.096, 2.412, 6.098], [6.146, 9.44, 12.572], [5.764, 2.331, 20.853], [5.105, 5.596, 18.205], [1.843, 4.128, 22.688], [8.563, 0.626, 24.07], [4.242, 1.954, 16.893], [4.562, 7.632, 22.495], [3.316, 0.629, 24.08], [5.977, 2.378, 22.97], [3.256, 9.446, 20.49], [1.844, 9.38, 18.966], [4.397, 0.751, 20.293], [9.814, 4.131, 22.484], [2.355, 3.203, 11.798], [9.813, 0.629, 22.488], [4.612, 2.382, 24.446], [3.459, 7.835, 18.554], [4.562, 0.632, 22.492], [0.73, 5.879, 22.97], [0.876, 7.564, 19.144], [8.731, 8.33, 18.47], [0.653, 2.068, 20.934], [9.811, 7.63, 22.485], [1.842, 7.63, 22.69], [3.286, 2.509, 20.353], [9.86, 2.381, 24.444], [7.42, 9.38, 24.494], [7.42, 5.874, 24.499], [7.197, 9.505, 19.328], [5.977, 9.379, 22.972], [2.891, 5.003, 19.548], [0.292, 3.756, 19.102], [2.17, 2.379, 24.505], [9.712, 7.684, 20.351], [9.729, 0.64, 20.403], [5.757, 9.404, 20.89], [2.171, 9.379, 24.504], [3.195, 0.665, 18.524], [3.315, 7.629, 24.082], [7.092, 0.628, 22.678], [4.562, 4.136, 22.494], [1.842, 0.629, 22.692], [0.634, 0.548, 18.878], [0.729, 2.378, 22.973], [8.58, 2.413, 20.469], [7.122, 6.095, 18.751], [5.399, 5.956, 20.821], [9.861, 9.375, 24.444], [8.566, 7.625, 24.071], [9.184, 4.387, 20.369], [7.419, 2.376, 24.493], [7.136, 2.238, 18.961], [4.571, 7.813, 20.347], [0.728, 9.378, 22.973], [1.157, 5.568, 18.84], [7.092, 4.129, 22.68], [0.53, 9.393, 20.795], [2.693, 1.213, 15.534], [1.063, 8.978, 16.983], [7.089, 7.626, 22.686], [3.315, 4.128, 24.081], [9.861, 5.876, 24.441], [8.565, 4.126, 24.069], [8.22, 6.302, 20.612], [7.133, 4.239, 19.537], [4.612, 5.879, 24.456], [9.3, 5.599, 18.552], [2.169, 5.879, 24.501], [4.657, 4.138, 20.019], [6.068, 7.863, 18.933], [5.888, 0.517, 18.92], [4.614, 9.381, 24.45], [5.975, 5.876, 22.977], [0.74, 5.758, 16.816], [8.033, 1.656, 15.026], [8.485, 9.388, 20.833], [9.048, 5.054, 14.587], [1.243, 7.369, 15.602], [9.456, 9.327, 16.795], [3.091, 6.504, 16.106], [7.38, 5.946, 16.832], [0.031, 4.171, 12.596], [5.157, 2.925, 18.404], [2.258, 2.926, 17.267], [2.66, 0.149, 13.756], [4.83, 8.593, 12.997], [5.277, 7.822, 16.129], [1.544, 2.664, 15.509], [1.69, 2.274, 19.139], [2.359, 3.974, 14.623], [4.235, 7.414, 14.476], [0.75, 6.426, 13.86], [4.357, 6.904, 17.317], [10.006, 0.687, 16.443], [0.296, 5.816, 20.829], [8.253, 2.744, 17.361], [9.238, 5.669, 16.423]]}, "structure_after_r2SCAN": {"cell_angstrom": [10.5, 10.5, 30.0], "elements": "Si Si O O Si O Si O Si Si O O O O O O Si O O Si O O Si O O O O O Si O O O O Si O O Si Si O O Si O Si Si O O Si Si O O O O O O Si O O O O O O O Si O O Si O Si Si O O Si O O O Hf Hf O Hf Hf O Hf Hf O O O O O O Hf O O O O O O O O O Hf Hf O O O Hf Hf O O O Hf O O O O Hf O Hf O O Hf Hf O Hf Hf Hf Hf O O O O O Hf O Hf O O O O O Hf O O O Hf O O O O Sn Sn O O O O O Sn O O Ge Sn O Sn O Ge O O O Sn", "tags": "101011110001111000100001101100000001100111100011101010011100011000010001112212221112122122111221222121121112122221211122121121211122221121211122111111111111111111111111", "positions_angstrom": [[9.947, 5.591, 13.324], [3.743, 7.962, 6.535], [8.989, 6.245, 12.167], [6.683, 7.696, 8.43], [8.12, 7.47, 11.595], [1.236, 7.79, 9.89], [6.619, 0.648, 15.084], [2.727, 5.627, 9.596], [7.82, 4.75, 7.588], [2.595, 2.684, 7.864], [5.491, 1.182, 6.701], [10.192, 3.245, 15.549], [4.383, 3.069, 13.161], [6.332, 0.121, 13.557], [5.931, 10.019, 10.952], [7.615, 5.301, 9.106], [2.109, 6.927, 8.844], [10.08, 1.79, 8.7], [6.771, 6.898, 10.812], [6.416, 6.373, 9.314], [4.412, 10.348, 8.663], [3.906, 3.559, 8.183], [4.159, 0.345, 7.127], [7.284, 10.079, 16.131], [5.149, 1.022, 15.682], [9.396, 4.462, 7.424], [4.432, 3.688, 15.685], [8.106, 1.125, 18.652], [6.806, 7.455, 6.818], [1.114, 6.364, 7.712], [6.284, 1.548, 9.198], [2.072, 2.208, 9.3], [2.573, 7.153, 5.682], [4.028, 4.717, 9.304], [5.128, 5.672, 8.651], [0.193, 1.977, 11.17], [10.392, 8.714, 9.78], [6.64, 1.864, 7.632], [7.368, 5.939, 6.562], [4.228, 5.664, 13.725], [0.896, 2.875, 12.321], [2.29, 8.925, 14.2], [8.85, 2.336, 16.01], [9.496, 8.738, 6.89], [3.752, 9.564, 6.235], [1.523, 3.654, 7.191], [3.919, 2.938, 11.618], [0.685, 1.374, 9.77], [4.571, 4.085, 10.681], [0.493, 5.216, 5.495], [7.403, 8.48, 12.642], [6.892, 3.44, 7.355], [4.262, 1.475, 10.962], [9.544, 8.254, 8.451], [1.056, 6.641, 6.12], [9.262, 8.435, 10.896], [0.553, 10.232, 9.842], [1.068, 1.751, 13.565], [3.296, 7.754, 8.099], [2.926, 1.389, 6.974], [8.011, 1.134, 7.235], [9.424, 7.958, 15.496], [3.855, 4.181, 14.3], [10.473, 7.84, 5.938], [5.292, 7.533, 6.202], [9.605, 1.288, 7.206], [10.063, 10.273, 6.825], [5.21, 0.572, 9.95], [0.107, 3.94, 6.487], [7.954, 8.522, 6.348], [10.096, 2.412, 6.098], [6.103, 9.441, 12.488], [5.57, 2.813, 20.642], [4.859, 6.11, 18.005], [1.598, 4.685, 22.51], [8.318, 1.184, 23.892], [4.178, 2.187, 17.023], [4.316, 8.19, 22.316], [3.071, 1.186, 23.901], [5.732, 2.936, 22.791], [2.977, 9.944, 20.32], [1.564, 9.893, 18.846], [4.18, 1.274, 20.179], [9.569, 4.688, 22.305], [2.338, 3.234, 11.71], [9.568, 1.187, 22.309], [4.367, 2.94, 24.268], [3.174, 8.357, 18.346], [4.317, 1.19, 22.313], [0.485, 6.436, 22.791], [0.551, 8.123, 18.912], [8.438, 8.806, 18.295], [0.39, 2.583, 20.781], [9.566, 8.187, 22.306], [1.597, 8.188, 22.511], [3.074, 3.05, 20.215], [9.615, 2.939, 24.266], [7.175, 9.937, 24.315], [7.174, 6.432, 24.32], [6.905, 10.075, 19.025], [5.732, 9.936, 22.793], [2.684, 5.612, 19.435], [0.075, 4.312, 18.961], [1.924, 2.936, 24.327], [9.423, 8.245, 20.206], [9.442, 1.177, 20.237], [5.503, 10.004, 20.635], [1.926, 9.937, 24.326], [2.931, 1.174, 18.443], [3.07, 8.186, 23.903], [6.847, 1.186, 22.5], [4.317, 4.694, 22.316], [1.597, 1.186, 22.513], [0.376, 1.082, 18.692], [0.484, 2.936, 22.795], [8.356, 2.984, 20.288], [6.876, 6.657, 18.584], [5.177, 6.522, 20.612], [9.616, 9.932, 24.266], [8.321, 8.183, 23.892], [8.932, 4.952, 20.243], [7.174, 2.934, 24.314], [6.926, 2.84, 18.797], [4.32, 8.355, 20.175], [0.483, 9.936, 22.794], [0.937, 6.118, 18.745], [6.847, 4.686, 22.501], [0.271, 9.941, 20.603], [2.381, 1.499, 15.801], [0.836, 9.376, 16.674], [6.844, 8.184, 22.508], [3.07, 4.686, 23.902], [9.616, 6.434, 24.263], [8.32, 4.684, 23.89], [7.962, 6.853, 20.448], [6.895, 4.802, 19.371], [4.367, 6.437, 24.277], [9.019, 6.128, 18.383], [1.924, 6.437, 24.322], [4.426, 4.697, 19.873], [5.762, 8.415, 18.694], [5.532, 1.108, 18.529], [4.369, 9.939, 24.272], [5.73, 6.434, 22.799], [0.495, 6.118, 16.69], [7.673, 1.909, 14.94], [8.192, 9.935, 20.569], [8.925, 5.254, 14.53], [0.974, 7.669, 15.475], [9.195, 9.616, 16.596], [2.854, 6.94, 15.885], [7.11, 6.474, 16.646], [0.037, 4.172, 12.704], [4.96, 3.505, 18.256], [2.106, 3.456, 17.268], [2.306, 0.389, 14.229], [4.717, 8.641, 12.804], [4.996, 8.276, 15.874], [1.417, 3.073, 15.689], [1.428, 2.804, 19.1], [2.202, 4.045, 14.452], [4.077, 7.541, 14.28], [0.651, 6.598, 13.789], [4.124, 7.435, 17.16], [9.686, 0.975, 16.281], [0.048, 6.381, 20.645], [8.082, 3.25, 17.124], [8.953, 6.014, 16.323]]}, "run_times": ["melt and quench of 2 cells with the learned potential PET-MAD, 64 runs (168 atoms): 3,478 to 8,667 s each on 4 vCPUs (AMD EPYC).", "r²SCAN relaxation, 128 runs (168 atoms): 98 to 833 s each on 16 vCPUs (AMD EPYC, Intel Xeon).", "HSE06 single point, 4 runs (168 atoms): 520 to 907 s each on 16 vCPUs (AMD EPYC, Intel Xeon)."]}